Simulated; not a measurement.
{"formula": "NiRhF6", "space_group": "Fm-3m", "property": "magnetic ground state among collinear orders", "method": {"name": "r²SCAN+U (U = 2.4 eV on Ni)", "program": "dft", "known_error": "On oxides and halides with a U in our tests, it told rightly whether a magnet has a net moment or is an antiferromagnet in 158 of 184, missed measured ordered moments by 0.3 μB on average, and gave an order to 10 of 11 that really have none. Its competing phases and elements may have used any of our builds. Put on one zero, their energies agreed within 0.13 meV per atom in nine of ten, but about one magnetic run in fifty ended in another state."}, "notes": ["The moments are spins alone, and a site's is that within a sphere whose radius is about 0.4 of its atom's shortest bond. That holds only a third to three quarters of a 4d or 5d ion's spin."], "caution": "Some of these results are doubtful; see the notes after them.", "values": {"magnetic_order": "ferromagnetic", "kind_of_order_is_decided_in_this_method": true, "net_moment_μB_per_formula_unit": 3.0, "magnetisation_T": 0.3, "site_moments_μB": {"Ni": 1.75, "Rh": 0.63, "F": [0.08, 0.0]}, "list_of_orders_from_another_structure_or_filling": [{"order": "parallel spins", "energy_meV_per_magnetic_atom": 0}, {"order": "spins opposed in 1/3 of the Ni–Rh pairs at 3.89 Å", "energy_meV_per_magnetic_atom": 7.4}, {"order": "spins opposed in 2/3 of the Ni–Rh pairs at 3.89 Å", "energy_meV_per_magnetic_atom": 17.4}, {"order": "Ni opposed to Rh (spins opposed in all of the Ni–Rh pairs at 3.89 Å) (0.5 μB on Rh)", "energy_meV_per_magnetic_atom": 29}]}, "structure": {"cell": {"a": 7.786}, "sites": [["Ni", "4a", 0, 0, 0], ["Rh", "4b", 0.5, 0.5, 0.5], ["F", "24e", 0.2543, 0, 0]], "relaxed_in": "r²SCAN+U (U = 2.4 eV on Ni)", "starting_structure": "a calculated one from the Alexandria database"}, "ground_state": {"method": "r²SCAN+U", "program": "dft", "energy_above_hull_meV_per_atom": 74}, "notes_on_the_results": {"notes": ["By their coarse meshes of k-points, the list's energies can be several meV off.", "The runs in the list of orders had another structure, spin state or filling of the orbitals than the ground state, so their energies don't measure the coupling of its spins.", "The crystal lies 74 meV per atom above another structure of this formula, one from the Materials Project in space group R-3.", "The pairs that F bridges at over 140° are Ni–F–Rh at 3.89 Å (180°).", "This is the lowest state found from 23 collinear starts. The list's distances and energies, per Ni or Rh atom, are from rougher runs with fewer k-points, on one structure close to the final one. With the two compared states relaxed and with the full k-points, the best other state (spins opposed in 1/6 of the pairs at 3.89 Å) lies 1.5 meV per Ni or Rh atom higher. The best other state turns over less often than the simplest orders do, as with two layers up and two down, or unevenly, as with one spin in four. Against parallel spins, the lowest of the simplest lies at +7.4 meV per Ni or Rh atom with the full k-points.", "Parallel spins gain 54 meV per Ni or Rh atom on leaving the crystal's symmetry, under which the electrons share a degenerate level's orbitals equally. That comes from filling some of those orbitals rather than others, together with the distortion, and mostly from the filling if the atoms hardly move.", "A distortion to a lower symmetry shifts atoms by up to 0.03 Å, which is averaged out in the structure that is given. Before that averaging, Rh has 6 F (4 at 1.90 and 2 at 1.95 Å); Ni has 6 F (2 at 1.95 and 4 at 1.99 Å).", "The electrons with a U may settle in several states, and this is the lowest that a search found in this cell.", "The crystal has moments on Rh, which has no U, and in our tests on such compounds the gap in r²SCAN+U was typically a third of HSE06's.", "The ground state leaves out spin–orbit coupling, which is strong on Rh, and can change or remove the moments, and with them the order and any gap."]}}